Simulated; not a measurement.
{"formula": "NdMgGa", "space_group": "P-62m", "property": "optical response and colour of a metal", "method": {"name": "r²SCAN", "program": "our DFT code", "known_error": "In our tests on 21 metals, its reflectance near 633 nm missed the measured one by 4 percentage points in the median, but by 19 to 28 in copper, TiN and AuAl₂, and in an earlier test by 38 in VN."}, "notes": ["The spectrum is that of independent particles, without local fields or spin–orbit coupling. The free electrons' damping isn't calculated, but taken as 0.1 eV. The transitions between bands are smeared by 0.1 eV, and their lifetimes, which would smooth peaks and dips, are left out.", "A reflectance is a flat surface's at normal incidence, and the colour is that of its mirror reflection in daylight. They and ε are means over polarisations. The film is free-standing and has that mean ε, and the sunlight is AM1.5G. The sphere is far smaller than the wavelength, and a value for a range is a mean over photon energy.", "The 4f electrons of Nd are held in the core, so every transition from or to them is missing.", "The remaining notes are on the crystal's structure and ground state.", "Nd is calculated as trivalent, with its 4f electrons held in the core, so their moment and levels are left out. Its PAW file is pslibrary's, regenerated with an added f projector that was set by agreement with VASP."], "caution": "Some of these results are doubtful; see the notes after them.", "values": {"unscreened_plasma_energy_of_free_electrons_eV": null, "polarisation_of_plasmon_and_onset": "none, as they are those of the mean ε", "lowest_plasmon_eV": null, "interband_onset_eV": null, "reflectance_percent": {"450 nm": 52, "550 nm": 61, "633 nm": 60, "650 nm": 60}, "permittivity_at_633_nm": {"ε1": -2.5, "ε2": 27}, "interband_ε2": {"0.5 eV": 24, "0.75 eV": 42, "1 eV": 43, "1.25 eV": 40, "1.5 eV": 31, "2 eV": 27, "3 eV": 12, "5 eV": 6.8}, "plasmonic_quality_−ε1/ε2_at_633_nm": 0.09, "colour_CIELAB": {"L*": 82, "a*": -4, "b*": 7, "C*": 8}, "sunlight_absorbed_by_an_opaque_piece_percent": 41, "daylight_through_a_10_nm_film_percent": 19, "width_of_hyperbolic_range_eV": 0.0, "absorption_of_a_small_sphere_in_water_um2_per_um3": {"400 to 700 nm": 16, "700 to 1350 nm": 3.6}, "mean_interband_ε2_from_800_to_2500_nm": 37}, "structure": {"cell": {"a": 7.453, "c": 4.531}, "sites": [["Nd", "3f", 0.423, 0, 0], ["Mg", "3g", 0.7579, 0, 0.5], ["Ga", "1a", 0, 0, 0], ["Ga", "2d", "1/3", "2/3", 0.5]], "relaxed_in": "r²SCAN", "starting_structure": "a measured one from the Crystallography Open Database"}, "ground_state": {"method": "r²SCAN", "program": "our DFT code", "energy_above_hull_meV_per_atom": 0, "magnetic_order_without_4f_moments": "none"}, "notes_on_the_results": {"notes": ["In this method it is a semimetal, whose few free carriers depend on how the Fermi level is smeared. Their plasma energy comes out about 1.2 eV (0.9 across c and 1.6 along c), which is too rough to count as a value, and the plasmon gets none either.", "Up to 8 eV, the mean ε₂ of the transitions between bands has a local peak of 44 at 0.9 eV. It is already over 1 at 0.3 eV, the lowest energy that is looked at, so no onset is given.", "At 633 nm, depending on the polarisation, it reflects 61% across c and 59% along c, a contrast of 2 points.", "The absorption of a small sphere of it in water has no strong, clear peak between 0.5 and 5 eV, but rises to 82 μm² per μm³ by 5 eV. The sphere's plasmon needs ε₁ near −3.5 and a small ε₂.", "From 2.70 eV to 2.91 eV, ε₁ is negative for one polarisation and positive for another, and that is the widest of several such stretches. But to count as hyperbolic it has to be larger in size than ε₂ in both, and no such range is 0.05 eV wide. Within that stretch it comes nearest at 2.80 eV, where ε is −4.4 + 12i across c and 0.98 + 14i along c."]}, "run_times": {"this_property": ["Our DFT code, r²SCAN single point with independent-particle optics (9 atoms, 360 k-points, 76 empty bands): 35 min on 4 vCPUs (AMD EPYC)."]}}